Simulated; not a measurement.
{"material": "amorphous SnO₂", "defect": "P in place of Sn", "method": "These results are calculated by density functional theory, in the hybrid HSE06 unless a key names another functional. The film is modelled by 6 periodic cells, with no surface, which were chosen from 8 for a low energy and a wide gap. First the learned potential PET-MAD-S 1.6 quenched them from the melt at about 60 K/ps, with springs to keep hot anions from pairing. r²SCAN then aged each by keeping whichever of over 100 local disturbances lowered it, and r²SCAN+rVV10 relaxed it to zero stress. Plain r²SCAN then relaxed its atoms once more. Each site is a random Sn atom of a cell. The film only relaxes about the defect, and isn't melted or annealed with it, so an impurity that was there during growth may be bonded otherwise. Our plane-wave PAW DFT code relaxed each charge at fixed volume and spin, first in r²SCAN (500 eV) from distorted starts and from the neighbouring charges' structures, and then in HSE06 (450 eV) from the best of those, at the k-point (¼, ¼, ¼), with Γ too for the band edges. Spin–orbit coupling and zero-point motion are left out. Charged cells have Kumagai and Oba's correction, and vertical levels that of Gake et al., both in our own code, with the film's dielectric constants from perturbation theory in r²SCAN, at Γ in one to three of its cells.", "known_error": "In our tests, mostly on vacancies, H and main-group guests in oxides and nitrides, a site's thermodynamic level in HSE06 moved by 0.05 eV in VASP at the same structures (root mean square), by 0.2 in a cell four times as large, and by 0.2 with 60% more starts, which moved a mean of six sites by 0.1. Most hardly moved, and a few by 1 eV or more. Those starts moved HSE06's vertical levels by 0.4 eV, and formation energies in both HSE06 and r²SCAN by 0.2, apart from two sites in Si₃N₄. Where we compared them, HSE06's gaps of such cells lay from about 1.5 eV under measured ones (SiO₂ and AlN) to about 1 over (Nb₂O₅), so whether a level near an edge is in a real film's gap isn't settled.", "check_against_measurements": "In HSE06, eleven vertical levels in amorphous oxides were 0.9 eV from measured absorption, photoemission and detrapping energies (root mean square), which misses our bar of 0.6, though an absorption also has the attraction that these leave out. The error in a change was 1.2 eV, against 2.1 for predicting none. HSE06's thermodynamic levels in two silicate glasses failed against redox potentials in melts: under 80% of pairs were in order, and changes were worse than predicting none. A melt compensates each charge and these cells don't, and the errors follow the defect's charge, by about 1 eV for each unit.", "warnings": [], "definitions": "A level is the Fermi level at which two relaxed charges are equal in energy, whatever barrier lies between them. A vertical level keeps the atoms of its first charge, and has no attraction between electron and hole. Each method's edges are its own highest filled and lowest empty levels of the same cell with nothing added. They can be tail states, and they and the film's own traps can lie on the miscoordinated atoms that a fast quench leaves. U is the level at which a charge gains an electron less that at which it loses one. It is given only at sites where every carrier is on or beside the defect, and the spin on the P changes in both steps with no bond between anions made or broken, so its mean needn't be the difference of the mean levels. A carrier counts as spread if under about half of it lies in a sphere of 15 atoms' volume. So small a cell can't hold a shallow, hydrogen-like state. A state with no unpaired electron is spin-restricted. Each method has its own state of each charge, which is the lowest that it found, except that one with a spread carrier has to be 0.7 eV lower to count, and one with a carrier trapped elsewhere 0.5 eV. Charges that weren't tried can be lower, as the film itself can trap further carriers. A bond is any contact within 0.45 Å of the covalent radii's sum that no third atom bridges at over 80°. Formation energies have the Fermi level at the method's own valence edge, and exchange atoms with black P and grey Sn. They leave out what the glass itself gained, where undoing the defect shows a gain. If the P held all the change, its formal valence would be the charge plus 4. An atom's spin or share is that in its Voronoi cell.", "charges_tried": ["+1", "0", "−1"], "site": "3 of 6", "place_angstrom": [2.89, 7.26, 0.87], "bonds_of_the_Sn_that_was_there_in_r2scan": "O at 2.05, O at 2.07, O at 2.10, O at 2.15, O at 2.15, O at 2.21, O at 2.32 Å", "the_host_cells_atoms_by_number_of_bonds_in_r2scan": {"O": {"2": 6, "3": 63, "4": 1}, "Sn": {"5": 7, "6": 26, "7": 2}}, "structure_before_relaxing_made_from_the_r2scan_host": {"lattice_angstrom": [[11.055, -0.029, 0.294], [-0.033, 10.935, 0.009], [0.3, 0.011, 10.992]], "positions_angstrom": {"O1": [2.7, 7.37, 2.91], "O2": [2.78, 3.49, 9.49], "O3": [1.18, 5.95, 7.77], "O4": [7.9, 0.56, 2.01], "O5": [6.84, 5.52, 5.98], "O6": [4.8, 1.74, 8.73], "O7": [2.61, 1.46, 0.22], "O8": [8.23, 10.65, 9.56], "O9": [5.56, 3.01, 2.91], "O10": [2.59, 2.99, 2.46], "O11": [0.61, 1.98, 4.52], "O12": [7.83, 2.96, 0.97], "O13": [1.97, 9.09, 0.44], "O14": [7.21, 7.08, 8.13], "O15": [4.06, 9.74, 4.47], "O16": [9.7, 3.33, 2.94], "O17": [9.35, 5.8, 1.51], "O18": [0.13, 1.37, 2.03], "O19": [7.12, 10.46, 4.66], "O20": [9.08, 8.6, 1.82], "O21": [4.28, 8.81, 1.6], "O22": [10.06, 2.0, 10.49], "O23": [0.79, 4.03, 0.92], "O24": [5.97, 6.22, 0.98], "O25": [1.01, 0.75, 8.56], "O26": [7.3, 2.16, 9.53], "O27": [8.16, 2.06, 5.32], "O28": [6.03, 9.34, 8.86], "O29": [4.52, 7.63, 10.32], "O30": [3.42, 7.42, 5.32], "O31": [0.66, 7.01, 1.48], "O32": [7.35, 5.45, 2.99], "O33": [8.42, 9.14, 6.77], "O34": [9.36, 4.67, 5.61], "O35": [11.0, 7.51, 10.44], "O36": [6.04, 3.33, 7.26], "O37": [6.68, 8.38, 2.82], "O38": [2.47, 0.24, 2.85], "O39": [9.8, 6.7, 7.44], "O40": [1.32, 10.71, 5.54], "O41": [7.27, 4.78, 9.84], "O42": [4.96, 6.11, 3.9], "O43": [10.12, 9.22, 8.73], "O44": [9.99, 0.81, 7.36], "O45": [6.08, 8.06, 5.68], "O46": [10.35, 4.78, 9.79], "O47": [9.61, 10.64, 4.34], "O48": [6.77, 0.32, 7.13], "O49": [5.82, 0.34, 11.05], "O50": [1.97, 8.74, 7.93], "O51": [0.37, 9.19, 2.78], "O52": [0.8, 8.02, 5.4], "O53": [0.29, 5.29, 3.59], "O54": [10.34, 10.58, 0.36], "O55": [3.63, 10.47, 9.78], "O56": [4.91, 3.15, 0.35], "O57": [4.92, 1.18, 5.28], "O58": [8.94, 3.64, 7.96], "O59": [3.32, 3.18, 4.81], "O60": [4.87, 0.6, 2.34], "O61": [3.58, 5.29, 1.36], "O62": [2.79, 1.67, 7.18], "O63": [4.0, 9.92, 7.06], "O64": [9.13, 7.14, 4.39], "O65": [0.76, 3.43, 7.0], "O66": [2.23, 6.09, 10.35], "O67": [4.82, 5.15, 9.44], "O68": [7.8, 7.72, 10.59], "O69": [3.83, 4.72, 6.84], "O70": [4.14, 7.02, 7.84], "Sn71": [6.36, 0.38, 9.14], "Sn72": [0.6, 0.09, 3.59], "Sn73": [5.4, 4.9, 2.38], "Sn74": [7.77, 3.66, 6.32], "Sn75": [5.52, 10.23, 5.81], "Sn76": [8.55, 0.24, 6.04], "Sn77": [9.24, 5.21, 3.61], "Sn78": [0.81, 7.29, 3.57], "Sn79": [3.79, 1.7, 3.6], "Sn80": [10.53, 4.81, 7.51], "Sn81": [4.91, 6.32, 6.04], "Sn82": [0.67, 3.3, 2.94], "Sn83": [11.03, 5.66, 0.33], "Sn84": [9.44, 1.77, 1.52], "Sn85": [8.13, 9.8, 3.11], "Sn86": [8.03, 7.24, 6.11], "Sn87": [6.24, 6.55, 9.92], "Sn88": [2.47, 9.07, 5.92], "Sn89": [3.48, 10.6, 0.98], "Sn90": [10.24, 0.2, 9.46], "Sn91": [7.72, 7.06, 1.58], "Sn92": [4.29, 2.73, 6.44], "Sn93": [2.8, 3.56, 0.54], "Sn94": [4.01, 8.82, 8.76], "Sn95": [5.76, 3.44, 9.37], "Sn96": [8.09, 8.77, 8.82], "Sn97": [11.02, 8.85, 1.03], "Sn98": [0.84, 1.53, 6.55], "Sn99": [8.79, 3.51, 10.0], "Sn100": [0.28, 7.73, 8.12], "Sn101": [2.98, 5.4, 8.56], "Sn102": [2.83, 1.33, 9.2], "Sn103": [4.58, 8.09, 3.49], "Sn104": [6.19, 1.75, 1.34], "P105": [2.89, 7.26, 0.87]}}, "gap_in_hse06_ev": 2.38, "gap_in_r2scan_ev": 1.26, "levels": [{"charges": "+1/0", "above_valence_edge_in_hse06_ev": 2.99, "below_conduction_edge_in_hse06_ev": -0.61, "notes_on_hse06": ["Here it lies above the conduction edge, so charge 0 is at best metastable.", "Here a carrier lies mainly on the film's atoms beyond the defect's first neighbours at charge 0, in a trap that the film has anyway or that the defect made."]}, {"charges": "0/−1", "above_valence_edge_in_hse06_ev": 2.72, "below_conduction_edge_in_hse06_ev": -0.34, "notes_on_hse06": ["Here it lies above the conduction edge, so charge −1 is at best metastable.", "Here a carrier lies mainly on the film's atoms beyond the defect's first neighbours at charge 0 and −1, in a trap that the film has anyway or that the defect made."]}, {"charges": "+1/−1", "above_valence_edge_in_hse06_ev": 2.85, "below_conduction_edge_in_hse06_ev": -0.48, "above_valence_edge_in_r2scan_ev": 2.0, "notes_on_hse06": ["Here it lies above the conduction edge, so charge −1 is at best metastable.", "Here a carrier lies mainly on the film's atoms beyond the defect's first neighbours at charge −1, in a trap that the film has anyway or that the defect made."]}], "states_in_hse06": [{"charge": "+1", "unpaired_electrons": 0, "lowest_of_the_charges_tried_at_fermi_levels": "throughout the gap", "formation_energy_in_r2scan_ev": -1.91, "correction_included_in_hse06_ev": -0.07, "bonds_of_the_added_P": "O at 1.52, O at 1.54, O at 1.54, O at 1.55 Å", "other_minima": [{"uncorrected_energy_over_this_in_hse06_ev": 0.08, "unpaired_electrons": 0}], "unpaired_electrons_tried_in_either_method": [0], "starts": {"HSE06": 2, "r²SCAN": 8}, "largest_force_ev_per_angstrom": 0.033, "relaxed_positions_of_atoms_that_moved_over_0.15_angstrom": {"O1": [3.4, 7.63, 2.23], "O2": [3.45, 3.39, 8.56], "O4": [7.88, 0.71, 1.96], "O5": [6.79, 5.65, 6.05], "O6": [4.9, 1.48, 8.63], "O7": [2.55, 1.86, -0.07], "O9": [5.96, 3.3, 2.93], "O10": [2.5, 2.8, 2.46], "O12": [7.92, 3.1, 0.87], "O13": [2.02, 9.18, 0.74], "O15": [4.09, 9.98, 4.36], "O21": [4.41, 9.49, 1.13], "O22": [10.0, 1.84, 10.49], "O23": [0.68, 3.95, 1.1], "O26": [7.29, 2.17, 9.35], "O28": [5.95, 9.3, 9.13], "O29": [3.92, 7.69, 10.58], "O30": [3.35, 7.59, 5.11], "O31": [0.59, 6.95, 1.7], "O32": [7.38, 5.79, 3.01], "O33": [8.49, 8.9, 6.66], "O34": [9.07, 4.89, 5.52], "O35": [11.38, 7.38, 10.46], "O36": [5.93, 3.41, 7.21], "O37": [6.61, 8.57, 2.63], "O39": [9.9, 6.53, 7.53], "O41": [7.31, 4.65, 9.69], "O42": [5.04, 6.26, 3.97], "O44": [10.01, 0.62, 7.33], "O45": [5.9, 8.29, 5.51], "O46": [10.42, 4.64, 9.86], "O48": [6.89, 0.04, 7.2], "O49": [5.84, 0.67, 11.08], "O52": [0.77, 7.92, 5.58], "O53": [0.21, 5.2, 3.7], "O54": [10.58, 10.36, 0.29], "O55": [3.4, 10.55, 9.86], "O56": [4.88, 3.26, 0.24], "O57": [4.93, 1.39, 5.35], "O59": [3.08, 3.14, 4.82], "O60": [4.78, 1.04, 2.32], "O61": [3.59, 5.16, 1.76], "O62": [2.77, 1.44, 6.95], "O64": [9.39, 7.14, 4.33], "O66": [2.28, 5.14, 10.31], "O67": [4.94, 5.3, 9.41], "O68": [7.97, 7.67, 10.5], "O69": [3.82, 5.01, 6.61], "O70": [4.11, 7.18, 7.88], "Sn73": [5.41, 5.09, 2.44], "Sn75": [5.47, 10.41, 5.81], "Sn78": [0.38, 7.27, 3.76], "Sn79": [3.61, 1.58, 3.78], "Sn80": [10.71, 4.71, 7.8], "Sn81": [4.93, 6.56, 6.03], "Sn83": [11.15, 5.57, 0.43], "Sn85": [8.05, 9.96, 3.03], "Sn86": [8.36, 6.94, 6.14], "Sn87": [6.5, 6.41, 9.87], "Sn89": [3.51, 11.25, 0.87], "Sn90": [10.32, 0.06, 9.5], "Sn92": [4.06, 2.95, 6.49], "Sn93": [2.79, 3.78, 0.69], "Sn95": [5.63, 3.37, 9.26], "Sn97": [11.08, 8.69, 1.14], "Sn99": [8.8, 3.38, 9.91], "Sn101": [3.14, 5.44, 8.5], "Sn102": [2.89, 1.34, 8.96], "Sn103": [4.79, 8.25, 3.63], "Sn104": [6.22, 2.07, 1.38], "P105": [3.34, 8.4, 0.92]}}, {"charge": "0", "unpaired_electrons": 1, "carriers": "some trapped elsewhere in the film", "bonds_of_the_added_P": "O at 1.52, O at 1.52, O at 1.54, O at 1.56 Å", "atoms_with_most_spin": [{"atom": "Sn78", "spin": 0.39, "from_the_added_atom_angstrom": 4.2, "bonds": "O at 2.12, O at 2.12, O at 2.16, O at 2.19, O at 2.28 Å"}, {"atom": "O52", "spin": 0.1, "from_the_added_atom_angstrom": 5.7, "bonds": "Sn at 2.03, Sn at 2.12, Sn at 2.28 Å"}], "other_minima": [{"uncorrected_energy_over_this_in_hse06_ev": 0.1, "unpaired_electrons": 1, "carriers": "some spread over the cell"}], "unpaired_electrons_tried_in_either_method": [1], "starts": {"HSE06": 5, "r²SCAN": 21}, "largest_force_ev_per_angstrom": 0.03, "relaxed_positions_of_atoms_that_moved_over_0.15_angstrom": {"O1": [3.46, 7.63, 2.23], "O2": [3.42, 3.41, 8.51], "O4": [7.86, 0.72, 1.97], "O5": [6.79, 5.71, 6.06], "O6": [4.9, 1.51, 8.65], "O7": [2.55, 1.9, -0.09], "O9": [6.04, 3.35, 2.96], "O10": [2.49, 2.74, 2.46], "O11": [0.43, 1.84, 4.51], "O12": [7.91, 3.11, 0.86], "O13": [2.03, 9.03, 0.63], "O14": [7.07, 7.13, 8.15], "O15": [4.17, 10.14, 4.31], "O21": [4.38, 9.54, 1.16], "O22": [9.96, 1.82, 10.49], "O23": [0.68, 3.93, 1.08], "O26": [7.28, 2.2, 9.33], "O27": [8.18, 2.07, 5.48], "O28": [5.93, 9.36, 9.14], "O29": [4.11, 7.7, 10.59], "O30": [3.29, 7.71, 5.11], "O31": [0.56, 6.9, 1.66], "O32": [7.41, 5.86, 3.09], "O33": [8.45, 8.87, 6.67], "O34": [9.06, 4.87, 5.51], "O35": [11.32, 7.36, 10.42], "O36": [5.9, 3.46, 7.2], "O37": [6.58, 8.59, 2.65], "O38": [2.41, 0.19, 2.67], "O39": [9.82, 6.49, 7.6], "O40": [1.37, 10.68, 5.38], "O41": [7.29, 4.68, 9.69], "O42": [5.0, 6.33, 4.02], "O43": [10.08, 9.09, 8.78], "O44": [10.03, 0.6, 7.31], "O45": [5.83, 8.36, 5.52], "O46": [10.43, 4.59, 9.86], "O48": [6.9, 0.07, 7.21], "O49": [5.86, 0.71, 11.1], "O50": [1.97, 8.88, 8.14], "O52": [0.66, 8.03, 5.96], "O53": [0.23, 5.09, 3.71], "O54": [10.61, 10.33, 0.29], "O55": [3.42, 10.6, 9.9], "O56": [4.86, 3.29, 0.25], "O57": [4.96, 1.45, 5.39], "O59": [2.98, 3.03, 4.83], "O60": [4.76, 1.12, 2.33], "O61": [3.6, 5.14, 1.86], "O62": [2.77, 1.43, 6.96], "O64": [9.52, 7.12, 4.36], "O66": [2.3, 5.16, 10.33], "O67": [4.91, 5.31, 9.39], "O69": [3.8, 5.04, 6.57], "O70": [4.05, 7.21, 7.87], "Sn73": [5.42, 5.13, 2.52], "Sn75": [5.47, 10.46, 5.85], "Sn78": [0.58, 7.22, 3.83], "Sn79": [3.57, 1.44, 3.84], "Sn80": [10.7, 4.69, 7.81], "Sn81": [4.93, 6.61, 6.05], "Sn83": [11.14, 5.57, 0.42], "Sn85": [8.03, 9.97, 3.04], "Sn86": [8.43, 6.92, 6.11], "Sn87": [6.44, 6.43, 9.92], "Sn88": [2.37, 9.12, 6.11], "Sn89": [3.52, 11.32, 0.87], "Sn90": [10.32, 0.04, 9.52], "Sn92": [4.03, 2.97, 6.48], "Sn93": [2.79, 3.8, 0.74], "Sn94": [3.95, 8.95, 8.89], "Sn95": [5.62, 3.4, 9.26], "Sn97": [11.07, 8.63, 1.13], "Sn99": [8.78, 3.39, 9.9], "Sn101": [3.11, 5.45, 8.48], "Sn102": [2.87, 1.36, 8.96], "Sn103": [4.76, 8.33, 3.65], "Sn104": [6.21, 2.13, 1.4], "P105": [3.38, 8.4, 0.92]}}, {"charge": "−1", "unpaired_electrons": 0, "carriers": "some trapped elsewhere in the film", "formation_energy_in_r2scan_ev": 2.08, "correction_included_in_hse06_ev": 0.29, "bonds_of_the_added_P": "O at 1.51, O at 1.52, O at 1.53, O at 1.57 Å", "trapped_pairs": [{"what": "a pair of electrons", "mainly_on": [{"atom": "Sn78", "share": 0.39, "from_the_added_atom_angstrom": 4.0, "bonds": "O at 2.15, O at 2.21, O at 2.31, O at 2.39 Å"}]}], "other_minima": [{"uncorrected_energy_over_this_in_hse06_ev": 0.53, "unpaired_electrons": 0, "carriers": "some spread over the cell"}], "unpaired_electrons_tried_in_either_method": [0, 2], "starts": {"HSE06": 2, "r²SCAN": 32}, "largest_force_ev_per_angstrom": 0.042, "relaxed_positions_of_atoms_that_moved_over_0.15_angstrom": {"O1": [3.55, 7.62, 2.25], "O2": [3.34, 3.39, 8.48], "O5": [6.92, 5.75, 6.12], "O6": [4.88, 1.54, 8.67], "O7": [2.55, 1.93, -0.09], "O9": [6.05, 3.33, 3.02], "O10": [2.5, 2.69, 2.45], "O11": [0.42, 1.77, 4.49], "O12": [7.89, 3.09, 0.87], "O13": [2.09, 8.79, 0.5], "O14": [6.78, 7.17, 8.26], "O15": [4.23, 10.15, 4.3], "O16": [9.59, 3.2, 2.99], "O18": [0.03, 1.26, 1.98], "O21": [4.37, 9.58, 1.17], "O22": [9.92, 1.8, 10.48], "O23": [0.68, 3.86, 1.04], "O26": [7.27, 2.22, 9.33], "O27": [8.16, 2.12, 5.48], "O28": [5.89, 9.43, 9.15], "O29": [4.35, 7.66, 10.63], "O30": [3.37, 7.74, 5.24], "O31": [0.57, 6.84, 1.59], "O32": [7.45, 5.81, 3.14], "O33": [8.41, 8.8, 6.71], "O34": [9.17, 4.84, 5.55], "O35": [11.24, 7.31, 10.43], "O36": [5.91, 3.47, 7.21], "O37": [6.59, 8.55, 2.7], "O38": [2.42, 0.16, 2.66], "O39": [9.75, 6.46, 7.67], "O40": [1.44, 10.66, 5.35], "O42": [5.04, 6.32, 4.14], "O43": [10.0, 9.05, 8.85], "O44": [10.03, 0.57, 7.29], "O45": [5.87, 8.39, 5.57], "O46": [10.43, 4.55, 9.85], "O48": [6.91, 0.09, 7.22], "O49": [5.86, 0.74, 11.12], "O50": [1.98, 8.88, 8.29], "O52": [0.58, 8.12, 6.18], "O53": [0.26, 4.96, 3.64], "O54": [10.66, 10.31, 0.24], "O55": [3.39, 10.62, 9.95], "O56": [4.86, 3.3, 0.28], "O57": [4.96, 1.44, 5.42], "O59": [2.98, 2.99, 4.84], "O60": [4.76, 1.12, 2.35], "O61": [3.6, 5.11, 1.95], "O62": [2.77, 1.4, 6.96], "O64": [9.59, 7.08, 4.29], "O65": [0.78, 3.35, 6.85], "O66": [2.31, 5.19, 10.35], "O69": [3.86, 5.06, 6.59], "O70": [3.99, 7.21, 7.93], "Sn72": [0.53, -0.05, 3.47], "Sn73": [5.43, 5.12, 2.63], "Sn75": [5.47, 10.46, 5.88], "Sn77": [9.32, 5.14, 3.47], "Sn78": [0.91, 7.07, 3.69], "Sn79": [3.57, 1.38, 3.87], "Sn80": [10.67, 4.68, 7.77], "Sn81": [5.04, 6.65, 6.21], "Sn82": [0.63, 3.12, 2.99], "Sn83": [11.13, 5.51, 0.4], "Sn85": [8.04, 9.94, 3.06], "Sn86": [8.61, 6.92, 6.02], "Sn87": [6.29, 6.45, 10.04], "Sn88": [2.31, 9.07, 6.21], "Sn89": [3.53, 11.36, 0.88], "Sn90": [10.28, 0.02, 9.5], "Sn92": [4.03, 2.97, 6.49], "Sn93": [2.8, 3.81, 0.77], "Sn94": [3.94, 8.96, 8.94], "Sn95": [5.62, 3.41, 9.28], "Sn96": [7.95, 8.71, 8.74], "Sn97": [11.08, 8.61, 1.1], "Sn102": [2.84, 1.37, 8.97], "Sn103": [4.78, 8.31, 3.75], "Sn104": [6.2, 2.14, 1.44], "P105": [3.47, 8.36, 0.92]}}]}